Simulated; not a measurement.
{"formula": "Mg2AgZnGa", "space_group": "P2_1/m", "property": "electric field gradients and quadrupole couplings", "method": {"name": "r²SCAN", "program": "dft", "known_error": "In our tests on 74 crystals, 83 quadrupole couplings of various elements lay typically 10% from the measured ones, and within 25% four times in five, though small ones can be far off."}, "notes": ["The gradients are for atoms at rest. Vzz is the tensor's principal value of largest size. A coupling is the size of eQVzz/h, for the isotope's tabulated quadrupole moment Q (Stone, IAEA, INDC(NDS)-0833, 2021). A site's number counts its element's sites in the structure's order."], "caution": "Some of these results are doubtful; see the notes after them.", "values": {"sites": {"Mg1": {"Vzz_1e21_V_per_m2": 0.81, "asymmetry": 0.2, "isotope": "25Mg", "quadrupole_coupling_size_MHz": 3.91, "highest_NQR_line_MHz": 1.16}, "Mg2": {"Vzz_1e21_V_per_m2": -0.8, "asymmetry": 0.12, "isotope": "25Mg", "quadrupole_coupling_size_MHz": 3.84, "highest_NQR_line_MHz": 1.15}, "Ag": {"Vzz_1e21_V_per_m2": 4.32, "asymmetry": 0.77}, "Zn": {"Vzz_1e21_V_per_m2": 5.11, "asymmetry": 0.3, "isotope": "67Zn", "quadrupole_coupling_size_MHz": 15.1, "highest_NQR_line_MHz": 4.44}, "Ga": {"Vzz_1e21_V_per_m2": -3.74, "asymmetry": 0.37, "Vzz_axis": "at 36° to its shortest bond (to Zn)", "isotope": "69Ga", "quadrupole_coupling_size_MHz": 15.5, "highest_NQR_line_MHz": 7.9}}}, "structure": {"cell": {"a": 6.419, "b": 4.293, "c": 6.887, "beta": 107.81}, "sites": [["Mg", "2e", 0.0348, 0.25, 0.1832], ["Mg", "2e", 0.6127, 0.25, 0.375], ["Ag", "2e", 0.6768, 0.25, 0.8007], ["Zn", "2e", 0.0435, 0.25, 0.6023], ["Ga", "2e", 0.3337, 0.25, 0.9468]], "relaxed_in": "r²SCAN", "starting_structure": "a calculated one from the Alexandria database"}, "ground_state": {"method": "r²SCAN", "program": "dft", "energy_above_hull_meV_per_atom": 59, "magnetic_order": "none"}, "notes_on_the_results": {"notes": ["By Löwdin's projections, Ga's p orbital along the axis of Vzz holds 1.22 electrons, and the two across it 0.99 each on average. These counts move charge from anions to cations, so they compare only between sites with like neighbours, and to about 0.03 electron. In our tests such counts followed large changes of a gradient, but not always those of about 10%.", "At Mg1, Mg2, Ag and Zn, a coarser mesh of k-points may change the gradient by up to a quarter, or by 0.04 × 10²¹ V/m² where it is small."]}, "run_times": {"this_property": ["r²SCAN single point with electric field gradients, 2 runs (10 atoms): 19 s (1,040 k-points) and 47 s (2,200 k-points) on 16 vCPUs (AMD EPYC).", "r²SCAN single point (10 atoms, 480 k-points): 18 s on 16 vCPUs (AMD EPYC).", "Together these used 22 vCPU-minutes."]}}